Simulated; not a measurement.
{"formula": "Tl2DyBiSe4", "space_group": "P2/m", "property": "relaxed structure and formation energy", "method": {"name": "r²SCAN+rVV10", "program": "Our DFT code, and our DFT code for spin–orbit coupling"}, "notes": ["A learned potential took the relaxation's first steps, and DFT finished it. No distortion of lower symmetry was looked for, except any that an order of spins or orbitals brings, so the crystal may be unstable against one.", "The values with spin–orbit coupling rest on a further run, with no atom moved. All the others leave it out. In our tests on four compounds of Pb, formation energies lay 0.12 eV per atom below measured enthalpies on average without the coupling, and 0.03 below with it.", "The hull is built from a list of measured and predicted phases of these elements, in the same method. Most of those were relaxed by a learned potential and then loosely by DFT, which in a few left the potential's cell as it was.", "A label such as Tl1 counts that element's sites, in the structure's order.", "Our list of phases has no other structure of this formula, so none was compared.", "Dy is calculated as trivalent, with its 4f electrons held in the core, so their moment and levels are left out. Its PAW file is pslibrary's, regenerated with an added f projector that was set by agreement with VASP.", "Its two gaps alone don't show whether spin–orbit coupling has inverted the bands.", "Without spin–orbit coupling, the gap in r²SCAN+rVV10 of a compound of Pb, Bi or Po can be far wider than the real one, as it is in PbTe and Bi₂Te₃.", "With spin–orbit coupling a gap in r²SCAN+rVV10 is usually too narrow, unless the bands are inverted, so it needn't be nearer the real one than the gap without."], "caution": "Some of these results are doubtful; see the notes after them.", "structure": {"cell": {"a": 7.283, "b": 4.18, "c": 7.993, "beta": 107.53}, "sites": [["Tl", "1a", 0, 0, 0], ["Tl", "1e", 0.5, 0.5, 0], ["Dy", "1f", 0, 0.5, 0.5], ["Bi", "1g", 0.5, 0, 0.5], ["Se", "2m", 0.2292, 0, 0.7084], ["Se", "2n", 0.2545, 0.5, 0.2864]], "relaxed_in": "r²SCAN+rVV10", "before_relaxation": {"source": "a calculated one from the Alexandria database", "space_group": "P2/m", "cell": {"a": 7.386, "b": 4.244, "c": 8.089, "beta": 107.6}, "sites": [["Tl", "1a", 0, 0, 0], ["Tl", "1e", 0.5, 0.5, 0], ["Dy", "1f", 0, 0.5, 0.5], ["Bi", "1g", 0.5, 0, 0.5], ["Se", "2m", 0.2285, 0, 0.7065], ["Se", "2n", 0.2552, 0.5, 0.2885]]}}, "values": {"formation_energy_eV_per_atom": -1.051, "energy_above_hull_meV_per_atom": 3, "band_gap_eV": 0.67, "gap_is_direct": false, "least_direct_gap_eV": 1.39, "density_g_per_cm3": 7.84, "volume_Å3_per_atom": 29.01, "magnetic_order_without_4f_moments": "none", "formation_energy_with_spin_orbit_eV_per_atom": -0.978, "band_gap_with_spin_orbit_eV": 0.13, "least_direct_gap_with_spin_orbit_eV": 0.7, "dimensions_of_bonding": 3, "is_polar": false, "nearest_neighbours_Å": {"Dy–Se": 2.87, "Bi–Se": 2.94, "Tl–Se": 3.24}, "neighbours": {"Tl1": "6 Se (4 at 3.24 and 2 at 3.25 Å) [TlSe₆ octahedron, angles 79 to 101°]", "Tl2": "6 Se at 3.30 Å [TlSe₆ octahedron, angles 78 to 102°]", "Dy": "6 Se at 2.87 Å [DySe₆ octahedron, angles 87 to 93°]", "Bi": "6 Se at 2.94 Å [BiSe₆ octahedron, angles 86 to 94°]", "Se1": "2 Dy at 2.87 Å, 1 Bi at 2.94 Å and 3 Tl (1 at 3.25 and 2 at 3.30 Å)", "Se2": "1 Dy at 2.87 Å, 2 Bi at 2.94 Å and 3 Tl (2 at 3.24 and 1 at 3.30 Å)"}, "lowest_mixture_of_other_formulas": [{"formula": "TlBiSe2", "space_group": "R-3m", "share_of_atoms": 0.5, "formation_energy_eV_per_atom": -0.505, "structure_is_from": "the Materials Project"}, {"formula": "TlDySe2", "space_group": "R-3m", "share_of_atoms": 0.5, "formation_energy_eV_per_atom": -1.604, "structure_is_from": "the Materials Project"}], "energy_above_that_mixture_meV_per_atom": 3}, "notes_on_the_results": {"notes": ["With a gap as narrow as this crystal's, r²SCAN+rVV10 can put the wrong valley lowest, as it does in Ge.", "Through its 6 Se, Tl1 shares edges with 6 Tl, 4 Dy and 2 Bi, and corners with 6 Bi. Through its 6 Se, Tl2 shares edges with 6 Tl, 2 Dy and 4 Bi, and corners with 6 Dy. Through its 6 Se, Dy shares edges with 6 Tl, 2 Dy and 4 Bi, and corners with 6 Tl. Through its 6 Se, Bi shares edges with 6 Tl, 4 Dy and 2 Bi, and corners with 6 Tl.", "The formation energy is relative to hcp Tl, hcp Dy (with weak ferromagnetic 5d moments in r²SCAN+rVV10; another order or stacking of that metal may lie slightly lower), rhombohedral Bi and trigonal Se.", "Formation energies here have false steps from one lanthanide to the next. The energy above the hull mostly cancels these steps. These calculations overstate the lanthanides' contraction. In our r²SCAN tests against measured cells, insulators' volumes were typically 2% too large with Pr or Nd and 1 to 2% too small with Dy to Tm, against 0.5% too large with Y, La or Lu.", "No moments survive from a start with parallel spins.", "The band gap is indirect, from the zone-boundary point k = (0, 0, 0.5) to the zone-boundary point k = (0.5, 0.5, −0.5). The least direct gap lies at Γ. Here k is in the reciprocal axes of the conventional cell.", "The earlier builds can't add it with PAW files that hold 4f electrons in the core. The two runs' gaps are 0.13 eV with the coupling and 0.65 eV without it. The gap with the coupling is given as it stands, so its difference from the ground state's own gap includes the change of PAW data."], "on_the_method": {"known_error": "On compounds with a large volume per atom in our tests, it missed measured formation enthalpies by 0.06 eV per atom and volumes by 1.7% on average. Its competing phases and elements may have used any of our builds. Put on one zero, their energies agreed within 0.13 meV per atom in nine of ten, but about one magnetic run in fifty ended in another state."}}, "run_times": {"relaxation_and_ground_state": ["The learned potential PET-OMat, first guess at the structure, which DFT may not use (8 atoms): 16 s on 4 vCPUs (AMD EPYC).", "Our DFT code, r²SCAN+rVV10 single point (8 atoms, 36 k-points, spin-polarised): 16 s on 4 vCPUs (Intel Xeon).", "Our DFT code, r²SCAN+rVV10 relaxation (8 atoms, 36 k-points, 6 steps): 21 s on 4 vCPUs (Intel Xeon).", "Our DFT code, r²SCAN+rVV10 relaxation (8 atoms, 168 k-points, 5 steps): 9 s on 16 vCPUs (AMD EPYC).", "Our DFT code, r²SCAN+rVV10 single point with band energies (8 atoms, 36 k-points, bands at 97 k-points): 9 s on 16 vCPUs (Intel Xeon).", "Our DFT code, r²SCAN+rVV10 single point with band energies (8 atoms, 36 k-points, bands at 32 k-points): 7 s on 4 vCPUs (AMD EPYC).", "Our DFT code, r²SCAN+rVV10 single point with band energies (8 atoms, 32 k-points, bands at 13 k-points): 23 s on 4 vCPUs (Intel Xeon).", "Our DFT code, r²SCAN+rVV10+SOC single point with band energies (8 atoms, 32 k-points, bands at 13 k-points, with a search for the band edges over many further k-points): 55 s on 4 vCPUs (Intel Xeon).", "Together these used 14 vCPU-minutes."]}}